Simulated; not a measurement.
{"formula": "In2Se2S", "space_group": "C2/m", "property": "point defect", "of": {"defect": "S on In's site", "site": ["In", "4i", 0.1189, 0, 0.4444]}, "method": {"name": "r²SCAN+rVV10 supercell at one k-point, searched from several starting structures in PBEsol, corrected for its size, and set against HSE06's band edges", "program": "VASP 6.6.1, with our DFT code for the band edges and the permittivity, and pydefect 0.10.1 for the correction"}, "notes": ["Charges from +3 to −1 were calculated, in a supercell of 50 atoms whose images lie 10.4 Å apart. There, at one mean-value k-point, away from Γ, VASP relaxed 20 defect structures with PBEsol, and then, with r²SCAN+rVV10, the best at each charge that the defect held. A relaxation stops, often at its first step in the second functional, once it is predicted to gain under 4 meV more in the first or 8 meV in the second, and that gain is counted. One that runs out of steps may have up to 50 meV left. The size correction (after Kumagai and Oba) uses a static permittivity of 8.2 to 15.2 by axis. Of two sites it is on the one that is lowest at a charge of +3, by 0.63 eV in PBEsol. Its other charges were started only there, and on another site its levels may differ.", "The remaining notes are on the crystal's structure and ground state.", "The gap in r²SCAN+rVV10 is typically 20 to 30% too narrow, by our tests."], "caution": "Some of these results are doubtful; see the notes after them.", "structure": {"cell": {"a": 20.118, "b": 3.967, "c": 6.797, "beta": 88.14}, "sites": [["In", "4i", 0.1189, 0, 0.4444], ["In", "4i", 0.3357, 0, -0.0011], ["Se", "4i", 0.1009, 0, 0.8141], ["Se", "4i", 0.4396, 0, 0.7226], ["S", "4i", 0.2209, 0, 0.2099]], "relaxed_in": "r²SCAN+rVV10", "starting_structure": "a calculated one from the Alexandria database"}, "values": {"host_band_gap_eV": 1.99, "stable_charges": [1, 0, -1], "transition_levels": [{"charges": "+1/0", "above_valence_band_eV": 0.87, "below_conduction_band_eV": 1.12}, {"charges": "0/-1", "above_valence_band_eV": 1.02, "below_conduction_band_eV": 0.97}], "formation_energy_with_fermi_level_at_valence_band_top_eV": {"+3": 1.48, "+2": 0.92, "+1": 0.52, "0": 1.39, "-1": 2.41}, "formation_energy_with_fermi_level_in_mid_gap_eV": 1.39, "growth_for_these_energies": {"favours_the_defect": "most", "chemical_potentials_from_elements_at_0_K_eV": {"S": -0.16, "In": -1.69}, "in_equilibrium_with": ["the phases into which the crystal would decompose, in its place", "elemental Se", "solid In₂S₃ from the Materials Project", "solid In₂Se₃ (structure by analogy)"]}, "opposite_growth": {"chemical_potentials_from_elements_at_0_K_eV": {"S": -0.92, "In": -0.56}, "in_equilibrium_with": ["the phases into which the crystal would decompose, in its place", "solid In₂S₃ from the Materials Project", "solid In₂Se₃ (structure by analogy)", "solid InSe from the Materials Project"], "adds_to_formation_energy_eV": 1.88}, "unpaired_electrons": {"+1": 0, "0": 1, "-1": 0}, "capture_of_a_carrier": {"charge_before": -1, "captures": "hole", "zero_phonon_line_eV": 1.03, "relaxation_energy_eV": 0.48, "mean_phonon_energy_meV": 15, "huang_rhys_factor": 32.7, "classical_barrier_to_nonradiative_capture_eV": 0.16, "emission_peak_if_radiative_eV": 0.55, "emission_width_at_300_K_eV": 0.38}}, "ground_state": {"method": "r²SCAN+rVV10", "program": "our DFT code", "energy_above_hull_meV_per_atom": 45, "magnetic_order": "none"}, "notes_on_the_results": {"notes": ["The perfect crystal gains by a distortion that a defect or a carrier set off in another calculation, so it is probably unstable at 0 K, and these numbers are for the undistorted form.", "Aligned by the mean electrostatic potential, HSE06's valence-band top lies 0.28 eV below r²SCAN+rVV10's, and its conduction-band bottom 0.16 eV above r²SCAN+rVV10's, whose gap is 1.55 eV with the supercell's settings. Unless it is said below, a deep level stays put while those edges move, so its depth changes by that edge's shift.", "At a charge of +1, it has 3 Se at 2.23 to 2.30 Å, where In had 3 Se at 2.53 to 2.59 Å and 1 S at 2.56 Å (of which 1 S is now 3.01 Å away), and lies 0.4 Å off the site. At a charge of 0, with one unpaired electron and 84% of the atoms' spin on one Se and one S, it has 2 Se at 2.22 to 2.25 Å, where In had 3 Se at 2.53 to 2.59 Å and 1 S at 2.56 Å (of which 1 Se is now 2.97 Å away and 1 S is now 2.96 Å away), and lies 0.7 Å off the site. At a charge of −1, it has 2 Se at 2.24 Å, where In had 3 Se at 2.53 to 2.59 Å and 1 S at 2.56 Å (of which 1 Se is now 3.56 Å away and 1 S is now 2.89 Å away), and lies 1.1 Å off the site, and one Se atom has moved 0.7 Å towards the defect's site.", "These energies put the crystal 45 meV per atom above its competing phases of other formulas, so it is taken as level with them, which narrows the chemical potentials' range or fixes them.", "At a charge of −1 the defect can capture a hole from the valence-band top, which frees 1.03 eV. The atoms then move, by 5.3 amu^½ Å in mass-weighted distance, and give 0.48 eV to phonons, so the emission peaks at 0.55 eV. Of that relaxation, 0.10 eV is the correction for the cell's size, mostly for the ions' polarisation beyond it. The motion and its forces are only those within the cell. By the forces that set off that motion, the phonons' mean energy is 15 meV, and so the Huang–Rhys factor is 33. That makes the band 0.20 eV wide at half its height in the cold, and 0.38 eV at 300 K. The two states' parabolas cross 0.16 eV up, which is the classical barrier to capture without light. Any error in HSE06's gap passes into these energies. Stiff modes rule the phonons' mean energy, so the Huang–Rhys factor is a lower bound. In our tests in GaN, this method's emission peaks were 0.15 to 0.9 eV too low.", "At a charge of +3 and +2, where it isn't stable, the last carriers may be the band's own, which only so small a cell holds near the defect. The charge 0 is stable by only 0.08 eV, which is within this method's error, so it may not be stable at all. Only the nearest neighbours are listed, so longer bonds may be left out.", "The remaining notes are on the crystal's structure and ground state.", "The crystal's relaxation moved far from the starting structure."], "on_the_method": {"known_error": "This sort of defect wasn't checked systematically, but donors' levels deeper than 0.1 eV were 0.4 eV from measured ones on average, and anion vacancies' 0.6 eV; formation energies were 0.5 eV off for Schottky and Frenkel pairs, nearly all in halides, and a like calculation of neutral oxygen vacancies was 0.8 eV off."}}, "run_times": {"this_property": ["Our DFT code, r²SCAN single point, 2 runs (10 atoms): 8 s (36 k-points) and 16 s (144 k-points) on 4 vCPUs (AMD EPYC).", "Our DFT code, r²SCAN single point with band energies (10 atoms, 36 k-points, bands at 99 k-points): 9 s on 16 vCPUs (AMD EPYC).", "Our DFT code, r²SCAN single point with band energies, 2 runs (10 atoms, 36 k-points): 8 s (bands at 15 k-points) and 17 s (bands at 59 k-points) on 4 vCPUs (AMD EPYC).", "Our DFT code, HSE06 single point with band energies (10 atoms, 36 k-points, bands at 6 k-points): 94 s on 16 vCPUs (Intel Xeon).", "Our DFT code, r²SCAN single point with band energies (10 atoms, 100 k-points, bands at 4 k-points): 13 s on 4 vCPUs (Intel Xeon).", "Our DFT code, r²SCAN DFPT Γ-point phonons, permittivity and Born charges with their ground state (10 atoms, 60 k-points, 240-point k-mesh for the density and further k-points of its own for the field's response): 96 s on 16 vCPUs (Intel Xeon).", "pydefect, finite-size charge corrections, 22 runs: 2 to 3 s each on 4 vCPUs (AMD EPYC), summing to 62 s.", "Its runs, timed or not, include those on the perfect crystal, and any on an element, but not those behind its hull of competing phases."]}}